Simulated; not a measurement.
{"formula": "SiC", "space_group": "P6_3mc", "property": "point defect", "of": {"defect": "P on C's site", "site": ["C", "2b", "1/3", "2/3", 0.7083]}, "method": {"name": "HSE06 supercell at one k-point, with the atoms relaxed from where r²SCAN left them after a search in PBEsol, and corrected for its size, with r²SCAN's changes of energy in a larger supercell of 228 atoms", "program": "VASP 6.6.1, with our DFT code for the band gap and the permittivities, and pydefect 0.10.1 for the correction", "known_error": "Twenty donors' levels were 0.13 eV from measured ones on average, but the eight deeper than 0.1 eV were 0.3 off and the worst 1.2; those tests had no larger supercell and no relaxation in the hybrid."}, "notes": ["Only the nearest neighbours are listed, so longer bonds may be left out. An element's sites are numbered in the order in which the structure lists them.", "The remaining notes are on the crystal's structure and ground state.", "The gap in r²SCAN is typically 20 to 30% too narrow, by our tests."], "caution": "Some of these results are doubtful; see the notes after them.", "structure": {"cell": {"a": 3.078, "c": 15.106}, "sites": [["Si", "2a", 0, 0, 0], ["Si", "2b", "1/3", "2/3", 0.1668], ["Si", "2b", "1/3", "2/3", 0.8333], ["C", "2a", 0, 0, 0.3746], ["C", "2b", "1/3", "2/3", 0.0418], ["C", "2b", "1/3", "2/3", 0.7083]], "relaxed_in": "r²SCAN", "starting_structure": "a measured one from the Crystallography Open Database"}, "values": {"host_band_gap_eV": 2.92, "stable_charges": [1, 0], "transition_levels": [{"charges": "+1/0", "above_valence_band_eV": null, "below_conduction_band_eV": null}]}, "ground_state": {"method": "r²SCAN", "program": "our DFT code", "energy_above_hull_meV_per_atom": 0, "magnetic_order": "none"}, "notes_on_the_results": {"notes": ["Charges from +1 to −1 were calculated, in a supercell of 108 atoms whose images lie 9.2 Å apart. There, at one mean-value k-point, away from Γ, VASP relaxed 26 defect structures with PBEsol, and then, with r²SCAN, the best at each charge that the defect held. A relaxation stops, often at its first step in the second functional, once it is predicted to gain under 4 meV more in the first or 8 meV in the second, and that gain is counted. One that runs out of steps may have up to 50 meV left. The size correction (after Kumagai and Oba) uses a static permittivity of 9.8 to 10.2 by axis. Each of three sites of C had its own search through the charges. The numbers here are for the site C3, on which the defect costs least in r²SCAN, to within 0.05 eV, at a charge of +1.", "VASP then relaxed the perfect cell and three of the defect's structures in HSE06, on the same lattice. The perfect cell's atoms hardly moved. The valence-band top is the perfect cell's highest level, moved by r²SCAN's step from its k-point to the true top, and the gap of 2.9 eV is HSE06's by our DFT code.", "A carrier is widely spread in the hybrid. In so small a cell its exchange with itself and the size correction then make its level too deep, so that isn't settled.", "With r²SCAN, VASP also relaxed the states that are stable or nearly so in a larger supercell, of 228 atoms whose images lie 13.4 Å apart, and corrected them likewise. That changed their energies by −0.13 eV at +1 and −0.20 eV at 0. HSE06 wasn't run in that cell, and its energies at those charges are given the same changes.", "As the Fermi level rises through the gap, the defect's charge goes from +1 to 0. (+1/0) isn't settled, and came out 2.80 eV above the valence-band top and 0.12 eV below the conduction-band bottom. No negative state was found to be stable in the gap.", "Counting from the valence-band top, the study from r²SCAN's energies, in the same gap, has (+1/0) shallow, about 0.081 eV from the conduction-band bottom by a hydrogen-like model.", "At a charge of +1, it has 4 Si at 2.12 to 2.15 Å, where C had 4 Si at 1.89 Å. At a charge of 0, with one unpaired electron, it has 4 Si at 2.13 to 2.15 Å, where C had 4 Si at 1.89 Å.", "The defect's own relaxation in HSE06 gained 0.00 eV at +1, 0.00 eV at 0 and 0.01 eV at −1. At a charge of 0 a carrier has a wide orbital, which in so small a cell gains up to 0.12 eV too much by exchange with itself, so it may be bound that much less.", "The levels on the other sites are only for information, and are from r²SCAN's energies in the first supercell, counted from HSE06's valence-band top. On C1 it costs 0.04 eV more in mid-gap, and has (+1/0) shallow, about 0.081 eV from the conduction-band bottom by a hydrogen-like model. On C2 it costs 0.08 eV more in mid-gap, and has (+1/0) shallow, about 0.081 eV from the conduction-band bottom by a hydrogen-like model.", "HSE06 often makes so wide a gap too narrow, by a few tenths of an eV or, in the widest, by over 2 eV, so levels may lie further from one edge or both than is given, and one just inside the true gap may be missed.", "The remaining notes are on the crystal's structure and ground state.", "One structure of this formula that might lie lower, SiC (a second form in space group R3m, with 98 atoms in its primitive cell), went uncalculated, so the energy above the hull may be too low."]}, "run_times": {"this_property": ["Our DFT code, r²SCAN single point (12 atoms, 128 k-points): 3 s on 4 vCPUs (AMD EPYC).", "Our DFT code, HSE06 single point (12 atoms, 128 k-points): 12 s on 16 vCPUs (AMD EPYC).", "Our DFT code, r²SCAN single point with band energies (12 atoms, 200 k-points, bands at 4 k-points): 6 s on 4 vCPUs (AMD EPYC).", "Our DFT code, r²SCAN DFPT Γ-point phonons, permittivity and Born charges with their ground state (12 atoms, 128 k-points, 128-point k-mesh for the density and further k-points of its own for the field's response): 23 s on 16 vCPUs (AMD EPYC).", "pydefect, finite-size charge corrections, 28 runs: 1 to 5 s each on 4 vCPUs (AMD EPYC), summing to 1.7 min.", "Its runs, timed or not, include those on the perfect crystal, and the semilocal search for the defect's structures."]}}